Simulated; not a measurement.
{"film": "amorphous Ga–Zn oxide (Ga:Zn = 1:5)", "defect": "one added H", "method": "Plane-wave PAW DFT in VASP 6.6.1, with the potentials In_d, Ga_d_GW, Zn, O and H, at 450 eV, in a periodic amorphous cell of about 72 metal atoms, made self-consistent at the one k-point (¼, ¼, ¼). Each run begins with a rough one in PBEsol, which in a charged cell gives a BRMIX warning, as it starts from neutral atoms. Every run is a single point at a structure that r²SCAN relaxed in our DFT code, in a cell that a learned potential had quenched. A defect's structure is a minimum from a search about one site. It needn't be the lowest there, nor its charge the stable one. The cell has one defect for about 100 O, and a uniform background cancels any charge. Its O are matched to the perfect film's by the least movement, which also names any vacant site, and a distance from the defect is from the nearest of that site and its H. r²SCAN and LAK are meta-GGAs, and HSE06 is a screened hybrid. A shift is a core electron's binding energy, as XPS sees it, less its element's mean in the perfect cell. An initial-state shift has no hole, and is that of the depth of r²SCAN's 1s level, for the metals too. A shift with the hole comes from the cost in total energy of taking an electron from one atom's O 1s, In 3d, Ga 2p or Zn 2p shell and out of the cell, while the valence electrons relax, without spin, and the atoms and the other core electrons are held. That cost less the 1s level's depth is set against its mean over eight O, or two atoms of that metal, drawn at random from the perfect cell, and the difference is added to the initial-state shift. A defect's cell is aligned with the perfect one on the levels of the half of the atoms that lie furthest from the defect. The atoms described are any hydroxyl's O, the nearest metal to any H on metal and, where electrons are trapped, the nearby metal or pair of metals whose spheres gain most s electrons in r²SCAN. Beside an H, those must also match the metals that hold the electrons in our DFT code. If that leaves no O or no metal, the most changed one is added, which is that within 4 Å whose 1s level the defect moves most, up or down. In, Ga and Zn count as bonded to O within 2.65, 2.35 and 2.5 Å, and to H within 2.45, 2.2 and 2.25, and H to O within 1.3.", "film's_making": "The film is modelled by 7 cubic, periodic and stoichiometric cells of 150 atoms, with no surface and no hydrogen of their own. A learned potential cooled each from a melt, at 30 K/ps from 1,900 to 700 K, at no pressure. Most compositions were cooled more slowly, but those like this one then tend to crystallise. 1 more of this film's cells was dropped for beginning to crystallise. r²SCAN relaxed the cells to zero pressure, though a cube keeps a shear stress of about 1 GPa, and aged them: it put a vacancy (neutral, and +2) or a proton at each O, or a hydride beside each metal atom, relaxed, undid that and relaxed again, and kept any form that was over 0.04 eV lower with no O–O or metal–metal bond. A wider search can still find lower ones. A sputtered or ALD film isn't made so, and its structure may differ.", "known_errors": "An initial-state shift can have the wrong sign beside a defect: in our first 450 or so defects, r²SCAN's hole added 0.4 to 1.0 eV at a hydroxyl, and took 0.3 to 1.0 eV from a metal with trapped electrons, 0.2 ± 0.1 from a hydride's metal and 0.1 ± 0.2 from an O beside a vacancy. Beside a charged defect that was alone, with no free carriers, the shifts would be roughly 0.2 eV higher for each positive charge and lower for each negative one, which can be 100% of them, and that isn't added. The few drawn atoms leave the zero of the shifts with a hole unsure by about 0.04 eV, or 8% of a shift of 0.5 eV. In five defects' cells, a cutoff of 600 eV or four k-points moved r²SCAN's shifts by at most 0.01 eV, or 2% of their mean size. Between gases, such shifts were within about 5% of those of PySCF with all electrons, though each metal had only two or three gases. No larger cell was tried, and no second code has repeated a film.", "lab_check": "Against hydroxyls' measured O 1s shifts in eight crystalline hydroxides and oxyhydroxides, r²SCAN's were 14% (0.16 eV) off on average, mostly too small, which passes our bar of 25%. LAK's and HSE06's were 12% off. In amorphous InGaZnO₄, ZnGa₂O₄ and ZnAl₂O₄, seven separations of O 1s from a metal's line, less the same in that metal's own oxide, were 92% (0.23 eV) off in r²SCAN, which misses that bar, though the sources themselves scatter by 0.1 to 0.3 eV. The shifts of metal–metal bonds in GaSe and InSe had the right sign and were 33% too small, but are too few for a test. No shift at a vacancy or a hydride was checked.", "series": "XPS shifts: added H atoms in amorphous Ga–Zn oxide (Ga:Zn = 1:5)", "cell": {"name": "cell 7, site 124", "atoms_with_no_defect": "Ga12 Zn60 O78", "side_Å": 12.29, "film's_density_g/cm³": 5.27}, "charge": "+1", "hydrogen_is": "a hydroxyl", "atoms_within_4_Å_of_the_defect_or_described_below,_by_their_numbers_in_this_cell,_xyz_in_Å": "H 150: 0.00 0.00 0.00; O 124: -0.09 -0.83 0.55; O 108: 0.05 1.40 -0.93; Zn 36: -0.54 0.20 2.22; Zn 31: -1.46 0.54 -1.70; Zn 59: 1.88 -1.50 -0.03; Zn 43: -1.85 -1.79 0.11; O 132: 1.68 -0.87 -1.96; O 82: -1.01 2.02 1.61; Zn 65: 1.65 1.17 -2.03; Ga 11: -0.32 2.90 0.12; Zn 40: 0.10 -2.08 -2.31; O 138: -2.97 -0.54 -0.86; O 87: 3.26 -0.50 0.77; O 144: -1.34 -0.84 -3.03; O 89: 1.01 -0.15 3.31; O 116: -1.07 -3.22 -1.05; O 81: 1.61 -3.32 -0.51; Zn 20: 2.75 0.02 2.56; O 80: -2.28 0.06 3.13; O 139: 1.35 3.71 0.17; O 121: -2.71 1.90 -2.22", "atoms": [{"line": "O 1s of atom 124", "is": "a hydroxyl's O", "neighbours_(and_how_many_O_each_metal_has)": "Zn at 2.01 Å (4 O), Zn at 2.05 Å (4 O), Zn at 2.16 Å (4 O); H at 1.002 Å", "from_the_defect_Å": 1.0, "in_the_perfect_film": "Zn at 1.94 Å (4 O), Zn at 1.95 Å (4 O), Zn at 2.00 Å (4 O), Zn at 2.16 Å (5 O)", "moved_from_there_Å": 0.42, "initial-state_shift_in_r²SCAN_eV": 0.88, "of_which_the_change_from_the_perfect_film_eV": 1.01, "shift_with_the_hole_eV": {"r²SCAN": 1.39, "LAK": 1.53, "HSE06": 1.45}}, {"line": "Zn 2p of atom 31", "is": "the most changed metal within 4 Å", "neighbours": "O at 1.90, 1.92, 1.92 and 2.03 Å; nearest metal Zn at 2.88 Å", "from_the_defect_Å": 2.3, "in_the_perfect_film": "O at 1.94, 2.02, 2.02, 2.16 and 2.16 Å; nearest metal Zn at 2.78 Å", "moved_from_there_Å": 0.44, "initial-state_shift_in_r²SCAN_eV": -0.16, "of_which_the_change_from_the_perfect_film_eV": 0.4, "shift_with_the_hole_eV": {"r²SCAN": -0.22, "LAK": -0.28, "HSE06": -0.23}}], "other_atoms_within_4_Å": {"columns": "the atom (and its neighbours), its distance from the defect in Å, its initial-state shift in r²SCAN, and the change in that from the perfect film, in eV", "rows": ["O 108 (GaZn2) 1.68 0.09 0.72", "Zn 36 (4 O) 2.29 -0.01 0.32", "Zn 59 (4 O) 2.41 -0.05 0.27", "Zn 43 (4 O) 2.57 0.27 0.23", "O 132 (Zn4) 2.73 0.14 0.15", "O 82 (GaZn3) 2.77 -0.01 0.12", "Zn 65 (4 O) 2.86 -0.22 0.21", "Ga 11 (4 O) 2.92 0.03 0.26", "Zn 40 (4 O, was 5 O) 3.11 0.02 0.06", "O 138 (Zn4, was Zn5) 3.14 0.01 0.14", "O 87 (Zn3) 3.39 -0.18 0.12", "O 144 (Zn4) 3.42 -0.14 0.16", "O 89 (Zn4) 3.47 0.10 0.07", "O 116 (GaZn3) 3.56 0.45 0.15", "O 81 (GaZn2, was GaZn3) 3.72 -0.22 -0.09", "Zn 20 (4 O) 3.75 0.34 0.04", "O 80 (Zn4) 3.87 -0.02 0.08", "O 139 (Ga2Zn) 3.95 0.24 -0.05", "O 121 (Zn4) 3.99 0.24 0.33"]}, "initial-state_shifts_in_r²SCAN_of_the_cell's_77_O_other_than_a_hydroxyl's": {"mean_change_from_the_perfect_film_of_the_12_within_4_Å_eV": 0.16, "greatest_eV": {"here": 0.8, "at_the_same_sites_in_the_perfect_film": 0.79}, "number_over_+0.8_eV": {"here": 0, "at_the_same_sites_in_the_perfect_film": 0}}, "rough_addition_to_the_shifts_beside_the_defect_if_it_were_alone,_with_no_background_or_free_carriers,_as_a_point_charge_in_the_film's_calculated_static_permittivity_eV": 0.24, "mean_seconds_for_one_hole_on_16_vCPUs,_with_the_last_two_starting_from_r²SCAN's_orbitals": {"the start in PBEsol": 234, "r²SCAN": 242, "LAK": 274, "HSE06": 2438}, "run_times": ["r²SCAN ground state, with core levels and field gradients, in VASP, 2 runs (150 to 151 atoms): 331 to 501 s each on 16 vCPUs (Intel Xeon).", "single points with a core hole in r²SCAN, then LAK, then HSE06, in VASP, 2 runs (151 atoms): 2,418 to 3,963 s each on 16 vCPUs (AMD EPYC, Intel Xeon).", "LAK ground state, with core levels and field gradients, in VASP (151 atoms): 667 s on 16 vCPUs (AMD EPYC).", "HSE06 ground state, with core levels and field gradients, in VASP (151 atoms): 3,854 s on 16 vCPUs (Intel Xeon)."]}